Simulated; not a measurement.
{"formula": "AcTiAsO2", "space_group": "Cmcm", "property": "band gap", "method": {"name": "HSE06, without phonons or spin–orbit coupling, but for the values that name the coupling", "program": "dft", "known_error": "In our tests HSE06 closed several narrow gaps, of up to 0.3 eV, and an optical one of 0.75 eV. A zero can also be false where the real crystal has a lower symmetry."}, "notes": ["The calculation keeps the crystal's symmetry, so it could miss a gap that needs orbitals or charges to order, or atoms to pair.", "The change that spin–orbit coupling makes to the gap is from HSE06 made self-consistent with it.", "A gap that the coupling opens usually lies between inverted bands."], "caution": "The crystal's structure or ground state is in some doubt; see the notes after the results.", "values": {"band_gap_eV": 0.0, "band_gap_with_spin_orbit_eV": 0.05}, "structure": {"cell": {"a": 3.886, "b": 11.998, "c": 7.273}, "sites": [["Ac", "4c", 0, 0.274, 0.25], ["Ti", "4a", 0, 0, 0], ["As", "4c", 0, 0.5437, 0.25], ["O", "8f", 0, 0.1544, 0.5483]], "relaxed_in": "r²SCAN", "starting_structure": "a calculated one from the Alexandria database"}, "ground_state": {"method": "r²SCAN", "program": "dft", "energy_above_hull_meV_per_atom": 0, "band_gap_eV": 0.0, "band_gap_with_spin_orbit_eV": 0.0, "magnetic_order": "none"}, "notes_on_the_results": {"notes": ["The valence and conduction bands overlap, by at least 0.04 eV.", "The remaining notes are on the crystal's structure and ground state.", "The ground state's bands, in r²SCAN, touch or overlap only slightly, and that functional can close a real gap."]}, "run_times": {"this_property": ["HSE06 single point with band energies (10 atoms, 96 k-points, bands at 3 k-points): 27 s on 16 vCPUs (AMD EPYC).", "HSE06 single point (10 atoms, 96 k-points): 21 s on 16 vCPUs (AMD EPYC).", "HSE06+SOC single point with band energies, 5 runs (10 atoms, 96 k-points): from 2.3 h (bands at 2 k-points) to 4.2 h (bands at 13 k-points) on 32 vCPUs (Intel Xeon), summing to 17 h.", "Together these used 552 vCPU-hours."]}}